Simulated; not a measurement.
{"formula": "C10H6AgNO2", "space_group": "C2/c", "property": "effective masses", "method": {"name": "r²SCAN+rVV10 without spin–orbit coupling or phonons, as the bare bands' conductivity masses, averaged over each edge's carriers at 300 K", "program": "The DFT code and BoltzTraP2 26.3.1"}, "notes": ["A carrier's mass is the harmonic mean over directions.", "The distance to the next band is the least at one k-point, among the states within 0.1 eV of the edge.", "A density-of-states mass gives the effective density of states at 300 K, and can lie under the conductivity mass where a band isn't parabolic.", "Values are capped at 50 mₑ. A heavier mass is only rough, and the interpolation's noise can make it far too light.", "Coordinates of k are in the reciprocal axes of the conventional cell.", "The remaining notes are on the crystal's structure and ground state.", "r²SCAN+rVV10 puts Cu's and Ag's filled d levels too high, so such a compound's gap is typically 0.6 to 1.1 eV too narrow, and can close."], "caution": "Some of these results are doubtful; see the notes after them.", "values": {"electron_mass_mₑ": 4.9, "electron_masses_by_direction_mₑ": {"along b": 3.4, "at 5° from the normal to the bc plane": 4.3, "at 5° from c": 11}, "electron_mass_within_layers_mₑ": 4.5, "electron_density_of_states_mass_mₑ": 4.2, "effective_density_of_conduction_states_at_300_K_per_cm3": 2.1e+20, "conduction_bottom_at": "Γ", "distance_to_the_next_conduction_band_eV": 0.0, "hole_mass_mₑ": 36, "hole_masses_by_direction_mₑ": {"at 11° from [10−1]": 20, "along b": 39, "at 9° from [101]": "over 50"}, "hole_mass_within_layers_mₑ": 27, "hole_density_of_states_mass_mₑ": 14, "effective_density_of_valence_states_at_300_K_per_cm3": 1.4e+21, "valence_top_at": "zone-boundary point k = (0, 1, 0)", "distance_to_the_next_valence_band_eV": 0.0}, "structure": {"cell": {"a": 12.835, "b": 14.224, "c": 9.108, "beta": 106.2}, "sites": [["Ag", "8f", 0.0201, 0.0875, 0.4413], ["C", "8f", 0.0336, 0.3, 0.5381], ["C", "8f", 0.0609, 0.3946, 0.5722], ["C", "8f", 0.1296, 0.4382, 0.5028], ["C", "8f", 0.141, 0.0792, 0.8514], ["C", "8f", 0.1414, 0.2904, 0.3741], ["C", "8f", 0.1721, 0.3867, 0.4009], ["C", "8f", 0.1853, 0.2376, 0.2743], ["C", "8f", 0.2151, 0.1253, 0.7714], ["C", "8f", 0.245, 0.221, 0.7965], ["C", "8f", 0.244, 0.4271, 0.3271], ["O", "8f", 0.1063, 0.1291, 0.942], ["O", "8f", 0.1214, 0.007, 0.324], ["N", "8f", 0.0714, 0.2491, 0.4429], ["H", "8f", 0.0219, 0.2639, 0.9101], ["H", "8f", 0.0271, 0.4322, 0.6516], ["H", "8f", 0.1523, 0.5112, 0.5257], ["H", "8f", 0.1633, 0.1639, 0.256], ["H", "8f", 0.2118, 0.2617, 0.8734], ["H", "8f", 0.2331, -0.0005, 0.6533]], "relaxed_in": "r²SCAN+rVV10", "starting_structure": "a measured one from the Crystallography Open Database"}, "ground_state": {"method": "r²SCAN+rVV10", "program": "dft", "energy_above_hull_meV_per_atom": 230, "magnetic_order": "none"}, "notes_on_the_results": {"notes": ["Holes, whose edge lies at the zone-boundary point k = (0, 1, 0): 19.5 mₑ at 11° from [10−1], 38.9 along b and 130 at 9° from [101], with a harmonic mean of 35.5. Within the layers the mass runs from 20.2 mₑ along [10−1] to 38.9 along b, with a harmonic mean of 26.6. Their density-of-states mass, with all bands and valleys, is 14.5 mₑ. At the edge's own wavevector, the next band lies 0.09 eV lower. Among the states within 0.1 eV of the edge, that vertical distance falls to zero.", "The remaining notes are on the crystal's structure and ground state.", "Its volume ends 6% smaller than in the measured structure from which it began. The calculation leaves out thermal and zero-point expansion."], "on_the_method": {"known_error": "We have no test on bands as narrow as its electrons' and holes', whose masses depend strongly on the functional, and whose real carriers often hop as small polarons."}}, "run_times": {"this_property": ["r²SCAN+rVV10 single point with band energies, 5 runs (80 atoms, 12 k-points): from 20 s (bands at 24 k-points) to 1.9 min (bands at 320 k-points) on 16 vCPUs (AMD EPYC), summing to 5.6 min.", "BoltzTraP2, band interpolation and Boltzmann transport (80 atoms, 6 bands, 193 irreducible k-points): 4 s on 4 vCPUs (AMD EPYC).", "Together these used 89 vCPU-minutes."]}}